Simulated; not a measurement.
{"formula": "Ag2Ta4O11", "space_group": "R-3c", "property": "point defect", "of": {"defect": "Ta on Ag's site"}, "method": {"name": "r²SCAN supercell at one k-point, searched from several starting structures in PBEsol, relaxed in VASP, given its energies by single points in our DFT code, corrected for its size, and set against HSE06's band edges", "program": "VASP 6.6.1 for the supercells' structures, with our DFT code for their energies, our DFT code for the band edges and the permittivity, and pydefect 0.10.1 for the correction", "known_error": "This sort of defect wasn't checked systematically, but donors' levels deeper than 0.1 eV were 0.4 eV from measured ones on average, and anion vacancies' 0.6 eV; formation energies were 0.5 eV off for Schottky and Frenkel pairs, nearly all in halides, and a like calculation of neutral oxygen vacancies was 0.8 eV off. All those tests but the oxygen vacancies' had VASP's energies for the supercells, and not our DFT code's. The cells weren't relaxed again in our DFT code, which would usually change the energies only slightly. A capture's relaxation and emission peak are more sensitive to that."}, "notes": ["Charges from +4 to +2 were calculated, in a supercell of 102 atoms whose images lie 10.8 Å apart. There, at one mean-value k-point, away from Γ, VASP relaxed eleven defect structures with PBEsol, and then, with r²SCAN, the best at each charge that the defect held. A relaxation stops, often at its first step in the second functional, once it is predicted to gain under 4 meV more in the first or 8 meV in the second, and that gain is counted. One that runs out of steps may have up to 50 meV left. The size correction (after Kumagai and Oba) uses a static permittivity of 59 to 107 by axis.", "Where Ta has a partly filled d or f shell, its levels are less sure, since r²SCAN misplaces such a shell.", "The remaining notes are on the crystal's structure and ground state.", "r²SCAN puts Cu's and Ag's filled d levels too high, so such a compound's gap is typically 0.8 to 1.5 eV too narrow, and can close."], "caution": "Some of these results are doubtful; see the notes after them.", "values": {"host_band_gap_eV": 4.13, "stable_charges": [4, 3, 2, 1], "further_charges_may_be_stable": true, "transition_levels": [{"charges": "+4/+3", "above_valence_band_eV": 3.46, "below_conduction_band_eV": 0.67, "kind": "electron localised at the defect"}, {"charges": "+3/+2", "above_valence_band_eV": null, "below_conduction_band_eV": null}, {"charges": "+2/+1", "above_valence_band_eV": null, "below_conduction_band_eV": null}], "formation_energy_with_fermi_level_at_valence_band_top_eV": {"+4": -4.84, "+3": -1.38, "+2": 2.66, "+1": null}, "formation_energy_with_fermi_level_in_mid_gap_eV": 3.42, "growth_for_these_energies": {"chemical_potentials_from_elements_at_0_K_eV": {"Ta": -8.55, "Ag": 0.0}, "in_equilibrium_with": ["elemental Ag", "solid Ta₂O₅ (structure by analogy)"]}, "unpaired_electrons": {"+4": 0, "+3": 1, "+2": 0}, "capture_of_a_carrier": {"charge_before": 3, "captures": "hole", "zero_phonon_line_eV": 3.45, "relaxation_energy_eV": 0.94, "mean_phonon_energy_meV": 69, "huang_rhys_factor": 13.7, "classical_barrier_to_nonradiative_capture_eV": 1.67, "emission_peak_if_radiative_eV": 2.51, "emission_width_at_300_K_eV": 0.64}}, "structure": {"cell": {"a": 6.213, "c": 36.957}, "sites": [["Ag", "12c", 0, 0, 0.1707], ["Ta", "6b", 0, 0, 0], ["Ta", "18e", 0.3635, 0, 0.25], ["O", "12c", 0, 0, 0.0932], ["O", "18e", 0.752, 0, 0.25], ["O", "36f", 0.0347, 0.2768, 0.531]], "relaxed_in": "r²SCAN", "starting_structure": "a calculated one from the Materials Project"}, "ground_state": {"method": "r²SCAN", "program": "our DFT code", "energy_above_hull_meV_per_atom": 0, "magnetic_order": "none"}, "notes_on_the_results": {"notes": ["Aligned by the mean electrostatic potential, HSE06's valence-band top lies 0.83 eV below r²SCAN's, and its conduction-band bottom 0.47 eV above r²SCAN's, whose gap is 2.83 eV with the supercell's settings. These values leave out spin–orbit coupling, which narrows the ground state's gap by 0.04 eV. Unless it is said below, a deep level stays put while those edges move, so its depth changes by that edge's shift.", "The formation energies and levels are from single points in our DFT code with r²SCAN, at the same k-point, on the structures that VASP relaxed: the perfect cell's and the defect's at charges of +4, +3 and +2, and also as the trapped electron distorts it. The elements' energies are our DFT code's too, as the chemical potentials are. The structures, the spins, the orbitals that decide which states count, the band masses and the relaxation that follows a capture are VASP's. So are r²SCAN's own gap and band edges above, and the energy by which the perfect crystal traps a carrier, which therefore compares only roughly with the energies here.", "At the level (+4/+3) the electron is localised on a single Ta (one with 6 O neighbours). Its energy is taken from the orbital that it fills, in the distorted cell with that orbital empty, since r²SCAN would spread it out, and moves with the conduction-band bottom from r²SCAN to HSE06. The level (+3/+2) isn't settled, since if the localised electron comes out too deep, it comes out too near the conduction band. The crossing (+4/+2) doesn't depend on that, and lies 3.75 eV above the valence-band top. The level (+2/+1) isn't settled: at a charge of +1, its electron might trap itself in so polar a crystal, and no distortion that would trap it was calculated. It isn't known whether the defect can turn negative.", "At a charge of +4, it has 6 O at 1.99 to 2.14 Å, where Ag had 7 O at 2.55 to 2.86 Å (of which 1 O is now 3.10 Å away), and 3 O atoms have moved 0.7 to 0.8 Å towards the defect's site. At a charge of +2, it has 5 O at 1.99 to 2.33 Å, where Ag had 7 O at 2.55 to 2.86 Å (of which 3 O are now 3.42 to 3.88 Å away), and lies 1.3 Å off the site, and 2 O atoms have moved 0.6 to 0.7 Å towards the defect's site. At a charge of +3 the defect has the localised electron. 80% of its orbital is on one Ta. The Ta's 6 bonds to O, of 1.99 to 2.14 Å, lengthen by between 0.02 and 0.15 Å.", "By these energies the crystal can't form from O₂ at 1000 K and 1 bar (−1.10 eV for O), so the growth that needs the least of that gas is taken, whether or not it is the best.", "At a charge of +3 the defect can capture a hole from the valence-band top, which frees 3.45 eV. The atoms then move, by 2.6 amu^½ Å in mass-weighted distance, and give 0.94 eV to phonons, so the emission peaks at 2.51 eV. Of that relaxation, 0.33 eV is the correction for the cell's size, mostly for the ions' polarisation beyond it. The motion and its forces are only those within the cell. By the forces that set off that motion, the phonons' mean energy is 69 meV, and so the Huang–Rhys factor is 14. That makes the band 0.60 eV wide at half its height in the cold, and 0.64 eV at 300 K. The two states' parabolas cross 1.7 eV up, which is the classical barrier to capture without light. Any error in HSE06's gap passes into these energies. Stiff modes rule the phonons' mean energy, so the Huang–Rhys factor is a lower bound. This isn't the light of a transition within Ta's own d or f shells, which wasn't calculated. The hole is taken from its band's edge, though by this method it first traps itself in this crystal, by 0.73 eV, which would lower the zero-phonon line by as much. In our tests in GaN, this method's emission peaks were 0.15 to 0.9 eV too low.", "These further numbers aren't settled. With a calculated band mass of 0.51 free-electron masses, a hydrogen-like model would bind the electron at a charge of +1 by under 0.01 eV.", "Whether a charge more negative than +1 is stable isn't known, since that turns on an energy that this method can't give.", "These numbers aren't settled, and are only for information. With the Fermi level at the valence-band top, the formation energy came out at 6.78 eV or less at a charge of +1 and 10.91 eV or less at 0. A bound isn't a run's energy, but that of the next charge with a weakly bound carrier added. Counted from the valence-band top, the runs put the level (+3/+2) at 4.04 eV.", "With the Fermi level less than 1.21 eV above the valence-band top its energy is below zero, so it would form until it had pushed the Fermi level back.", "The charge +3 is stable by only 0.29 eV, which is within this method's error, so it may not be stable at all. Each charge's spin was chosen at a k-point that splits degenerate levels, and in PBEsol unless another came close there, so a higher one may be the true one. Only the nearest neighbours are listed, so longer bonds may be left out. In such a compound of Ta, HSE06's gap may be too wide as well as too narrow, and the levels' depths err with it. The edges' error also passes into the formation energies of charged states, and of those with a shallow or localised carrier."]}, "run_times": {"this_property": ["Our DFT code, r²SCAN single point (34 atoms, 32 k-points): 22 s on 4 vCPUs (Intel Xeon Platinum 8259CL).", "Our DFT code, HSE06 single point with band energies (34 atoms, 32 k-points, bands at 2 k-points): 96 s on 16 vCPUs (AMD EPYC).", "Our DFT code, r²SCAN single point with band energies (34 atoms, 50 k-points, bands at 4 k-points): 31 s on 4 vCPUs (Intel Xeon Platinum 8124M).", "Our DFT code, r²SCAN DFPT Γ-point phonons, permittivity and Born charges with their ground state (34 atoms, 49 k-points, further k-points of its own for the field's response): 2.8 min on 16 vCPUs (AMD EPYC).", "pydefect, finite-size charge corrections, 23 runs: 2 to 5 s each on 4 vCPUs, summing to 65 s.", "Our DFT code, r²SCAN single point, 5 runs (102 atoms, 1 k-point): from 20 s to 87 s (spin-polarised, charged cell) on 4 vCPUs (Intel Xeon), summing to 5.4 min.", "Our DFT code, r²SCAN single point with band energies (34 atoms, 50 k-points, bands at 13 k-points): 3.7 min on 4 vCPUs (Intel Xeon).", "Its runs, timed or not, include those on the perfect crystal, and any on an element, but not those behind its hull of competing phases."]}}